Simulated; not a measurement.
{"formula": "MgNiAu6", "space_group": "P4/mmm", "property": "electric field gradients and quadrupole couplings", "method": {"name": "r²SCAN", "program": "our DFT code", "known_error": "In our tests on 74 crystals, none a known magnet or with a U, 83 quadrupole couplings lay typically 10% from the measured ones, but small ones can be far off, and in four salts with nearly degenerate d orbitals Fe's Mössbauer splittings were mostly 1.6 to 3 times too large."}, "notes": ["The gradients are for atoms at rest. Vzz is the tensor's principal value of largest size. A coupling is the size of eQVzz/h, for the isotope's tabulated quadrupole moment Q (Stone, IAEA, INDC(NDS)-0833, 2021). A site's number counts its element's sites in the structure's order. The gradients are calculated with harder PAW data than usual, which can change the gradients at elements other than Au by about a tenth.", "Spin–orbit coupling is left out, which can move the gradients at and beside Au. In our tests it moved some heavy elements' by next to nothing, and Bi's in Bi₂Se₃ by over half.", "The gradient at Ni is less sure than the known error says. In our repeats of gradients over 0.3 × 10²¹ V/m² that passed our other checks, our DFT code's and VASP's sizes differed by over a quarter at 17 of 48 sites of Ni and 12 of 44 of Ir, against 4% of all others."], "caution": "Some of these results are doubtful; see the notes after them.", "structure": {"cell": {"a": 5.729, "c": 4.025}, "sites": [["Mg", "1a", 0, 0, 0], ["Ni", "1c", 0.5, 0.5, 0], ["Au", "2f", 0, 0.5, 0], ["Au", "4k", 0.2541, 0.2541, 0.5]], "relaxed_in": "r²SCAN", "starting_structure": "a calculated one from the Alexandria database"}, "values": {"sites": {"Mg": {"Vzz_1e21_V_per_m2": -0.13, "asymmetry": 0.0, "isotope": "25Mg", "quadrupole_coupling_size_MHz": 0.624, "highest_NQR_line_MHz": 0.187}, "Ni": {"Vzz_1e21_V_per_m2": -0.65, "asymmetry": 0.0, "isotope": "61Ni", "quadrupole_coupling_size_MHz": 2.53, "highest_NQR_line_MHz": 1.26}}}, "ground_state": {"method": "r²SCAN", "program": "our DFT code", "energy_above_hull_meV_per_atom": 68, "magnetic_order": "ferromagnetic", "kind_of_order_is_decided_in_this_method": false}, "notes_on_the_results": {"notes": ["The run for the nuclei lost most of the crystal's weak moments, so its values aren't those of the magnetic state.", "By Löwdin's projections, Au1's d orbitals hold 9.76 electrons, and dxy + dx²−y² − (dxz + dyz)/2 − dz² is −0.01, with z along the axis of Vzz; Au2's d orbitals hold 9.77 electrons, and dxy + dx²−y² − (dxz + dyz)/2 − dz² is +0.01, with z along the axis of Vzz. These counts move charge from anions to cations, so they compare only between sites with like neighbours, and to about 0.03 electron. A positive imbalance makes Vzz more positive, but uneven p orbitals, which aren't counted, often outweigh it.", "At Mg and Ni, a coarser mesh of k-points may change the gradient by up to a quarter, or by 0.04 × 10²¹ V/m² where it is small.", "The remaining notes are on the crystal's structure and ground state.", "The magnetic order is undecided, since the lowest states are too close to rank with confidence. DFT often gives a metal weak moments that the real one lacks, so this one's may not be real."]}, "run_times": {"this_property": ["Our DFT code, r²SCAN single point with electric field gradients, 2 runs (8 atoms, spin-polarised, 800 eV cutoff): 78 s (1,408 k-points) and 3.7 min (2,800 k-points) on 16 vCPUs (AMD EPYC).", "Our DFT code, r²SCAN single point (8 atoms, 720 k-points, spin-polarised): 3.4 min on 4 vCPUs (Intel Xeon).", "Together these used 93 vCPU-minutes."]}}